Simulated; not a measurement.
{"formula": "AgCuS", "space_group": "Pnma", "property": "point defect", "of": {"defect": "Cu vacancy"}, "method": {"name": "HSE06 supercell at one k-point, with the atoms held where r²SCAN left them after a search in PBEsol, and corrected for its size", "program": "VASP 6.6.1, with our DFT code for the band gap and the permittivities, and pydefect 0.10.1 for the correction"}, "notes": ["Charges from +1 to −1 were calculated, in a supercell of 48 atoms whose images lie 10.3 Å apart. There, at one mean-value k-point, away from Γ, VASP relaxed six defect structures with PBEsol, and then, with r²SCAN, the best at each charge that the defect held. A relaxation stops, often at its first step in the second functional, once it is predicted to gain under 4 meV more in the first or 8 meV in the second, and that gain is counted. One that runs out of steps may have up to 50 meV left. The size correction (after Kumagai and Oba) uses a static permittivity of 12 to 22 by axis.", "A shallow level's depth isn't the hybrid's own, since the model takes its mass and permittivity from the study in r²SCAN.", "The remaining notes are on the crystal's structure and ground state.", "A measured crystal that otherwise matches it is reported with a distortion to a lower symmetry, which the calculated one lacks.", "r²SCAN puts Cu's and Ag's filled d levels too high, so such a compound's gap is typically 0.6 to 1.1 eV too narrow, and can close."], "caution": "Some of these results are doubtful; see the notes after them.", "values": {"host_band_gap_eV": 1.22, "stable_charges": [0, -1], "transition_levels": [{"charges": "0/-1", "above_valence_band_eV": 0.03, "below_conduction_band_eV": 1.19, "kind": "shallow acceptor"}]}, "structure": {"cell": {"a": 8.156, "b": 3.98, "c": 6.577}, "sites": [["Ag", "4c", 0.0127, 0.25, 0.1787], ["Cu", "4c", 0.24, 0.25, 0.8015], ["S", "4c", 0.2268, 0.25, 0.4519]], "relaxed_in": "r²SCAN", "starting_structure": "a measured one from the Crystallography Open Database"}, "ground_state": {"method": "r²SCAN", "program": "our DFT code", "energy_above_hull_meV_per_atom": 17, "magnetic_order": "none"}, "notes_on_the_results": {"notes": ["VASP then ran HSE06 on two of the defect's structures and on the perfect cell, with the atoms held. Those are the states that were stable in r²SCAN or might become so, and the hybrid hasn't tested any other charge. The valence-band top is the perfect cell's highest level, moved by r²SCAN's step from its k-point to the true top, and the gap of 1.2 eV is HSE06's by our DFT code.", "As the Fermi level rises through the gap, the defect's charge goes from 0 to −1. (0/−1) is shallow: no deeper state of its hole was found, and a hydrogen-like model with a calculated band mass of 0.58 free-electron masses binds it by roughly 0.033 eV. No positive state was found to be stable in the gap.", "Counting from the valence-band top, the study from r²SCAN's energies, in the same gap, has (0/−1) shallow, about 0.033 eV from the valence-band top by a hydrogen-like model.", "At a charge of −1, its 3 nearest S (at first 2.24 to 2.30 Å away) move about 0.05 Å inwards.", "In HSE06 some of the charge is in a band at a charge of 0, so that state is left out.", "These further numbers aren't settled. A state at a charge of 0 isn't counted, since some of the charge is in a band. If it is counted, then by HSE06's own states, at 0 and −1, (0/−1) lies 0.02 eV above the valence-band top. The energy of so spread a hole depends on the cell. At its one k-point, the perfect crystal's highest filled level lies 0.36 eV below the valence-band top, and the hole gains up to 0.15 eV by exchange with itself.", "The remaining notes are on the crystal's structure and ground state.", "The crystal's relaxation began in space group Pmc2_1 with 12 atoms in the primitive cell, and ended within 0.03 Å of the higher symmetry of space group Pnma."], "on_the_method": {"known_error": "This sort of defect wasn't checked systematically, but donors' levels deeper than 0.1 eV were 0.3 eV from measured ones on average, and anion vacancies' 0.5 eV."}}, "run_times": {"this_property": ["Our DFT code, r²SCAN single point (12 atoms, 54 k-points): 10 s on 4 vCPUs (AMD EPYC).", "Our DFT code, HSE06 single point with band energies (12 atoms, 72 k-points, bands at 2 k-points): 2.3 min on 16 vCPUs (AMD EPYC).", "Our DFT code, r²SCAN single point with band energies (12 atoms, 108 k-points, bands at 4 k-points): 13 s on 4 vCPUs (AMD EPYC).", "Our DFT code, r²SCAN DFPT Γ-point phonons, permittivity and Born charges with their ground state (12 atoms, 200 k-points, further k-points of its own for the field's response): 2.1 min on 16 vCPUs (AMD EPYC).", "pydefect, finite-size charge corrections, 6 runs: 3 to 4 s each on 4 vCPUs (AMD EPYC), summing to 21 s.", "Its runs, timed or not, include those on the perfect crystal, and the semilocal search for the defect's structures."]}}